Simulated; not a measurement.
{"formula": "AgCuCdSiTe4", "space_group": "I-4", "property": "infrared spectrum", "method": {"name": "r²SCAN+rVV10, from the harmonic vibrations at Γ and the Born charges, with the response to a field in r²SCAN", "program": "dft", "known_error": "In our tests of r²SCAN on 200 measured infrared and Raman lines of 41 crystals, half of the frequencies were within 1.6% and nine in ten within 7%, soft ones worst, but no intensity was compared with a measurement."}, "notes": ["By symmetry, the optical modes are 3A, seen in Raman spectra alone; and 6B + 6E, seen in both Raman and infrared spectra.", "The lines are at their harmonic, transverse frequencies. Stability away from Γ wasn't calculated. Only some are described one by one, mostly the strongest. Intensities are areas, averaged over directions and for a mole of the formula as it's written. A relative one has the largest as 100. Brackets give the direction of the field that is absorbed. Only the main shares of the kinetic energy are given. A line with no motion named may still stretch bonds.", "The values leave out spin–orbit coupling.", "The remaining notes are on the crystal's structure and ground state.", "r²SCAN+rVV10 puts Cu's and Ag's filled d levels too high, so such a compound's gap is typically 0.6 to 1.1 eV too narrow, and can close.", "With spin–orbit coupling a gap in r²SCAN+rVV10 is usually too narrow, so it needn't be nearer the real one than the gap without."], "caution": "Some of these results are doubtful; see the notes after them.", "structure": {"cell": {"a": 6.231, "c": 12.028}, "sites": [["Ag", "2a", 0, 0, 0], ["Cu", "2b", 0, 0, 0.5], ["Cd", "2c", 0, 0.5, 0.25], ["Si", "2d", 0, 0.5, 0.75], ["Te", "8g", 0.2151, 0.2581, 0.6214]], "relaxed_in": "r²SCAN+rVV10", "starting_structure": "a calculated one from the Open Quantum Materials Database"}, "values": {"infrared_active_lines": 12, "strongest_line_cm-1": null}, "ground_state": {"method": "r²SCAN+rVV10", "program": "dft", "energy_above_hull_meV_per_atom": 9, "magnetic_order": "none"}, "notes_on_the_results": {"notes": ["The response to a field didn't converge with the k-points. The DFT code puts the error of ε∞ at 0.66. So the spectrum's numbers are only as calculated, and none but the number of lines counts as a value.", "Of the other modes, the infrared spectrum allows those at 47, 63 and 175 cm⁻¹, and forbids those at 127, 132 and 150 cm⁻¹.", "The Born charges, as means over directions and each element's atoms, are 1.03 for Ag, 0.84 for Cu, 2.42 for Cd, 2.29 for Si and −1.64 for Te.", "The highest longitudinal wave lies at 357 cm⁻¹."]}, "run_times": {"this_property": ["r²SCAN+rVV10 finite-difference Γ-point phonons with their ground state (8 atoms, 200 k-points): 6.1 min on 16 vCPUs (AMD EPYC).", "r²SCAN DFPT permittivity and Born charges with their ground state (8 atoms, 200 k-points, 800-point k-mesh for the field's response in a reduced basis): 4.5 min on 16 vCPUs (AMD EPYC).", "r²SCAN DFPT permittivity and Born charges with their ground state (8 atoms, 800 k-points, 2,560-point k-mesh for the field's response in a reduced basis): 21 min on 32 vCPUs (AMD EPYC).", "Together these used 14 vCPU-hours."]}}